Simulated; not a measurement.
{"formula": "BaFe2GeN2", "space_group": "P2_1/m", "property": "plasma frequency and Fermi velocity", "method": {"name": "r²SCAN", "program": "The DFT code and BoltzTraP2 26.3.1", "known_error": "In our tests on 28 metals, its plasma frequencies missed the measured ones by 13% in the median and were mostly too high, most of all in the magnets Fe and FeSn, at 1.7 and 2.6 times the measured."}, "notes": ["BoltzTraP2 interpolated the bands from 954 irreducible k-points. The sums over the Fermi surface are at 300 K, without spin–orbit coupling. The plasma frequency is Drude's, unscreened. All electrons are taken to have one mean free path λ, which isn't calculated. Correlations that make electrons heavier are left out.", "These are the figures of the magnetic order that is given, and can change much with that order.", "The remaining notes are on the crystal's structure and ground state.", "r²SCAN can give a metal moments that are too large, or that the real one lacks, and can choose the wrong order."], "caution": "Some of these results are doubtful; see the notes after them.", "values": {"plasma_frequency_eV": 0.97, "rms_fermi_velocity_1e5_m_per_s": 1.64, "resistivity_times_mean_free_path_1e-16_ohm_m2": 94.0, "lowest_plasma_frequency_eV": 0.39, "highest_plasma_frequency_eV": 1.46, "resistivity_times_mean_free_path_along_best_axis_1e-16_ohm_m2": 45.2, "resistivity_times_mean_free_path_along_worst_axis_1e-16_ohm_m2": 542}, "structure": {"cell": {"a": 6.486, "b": 4.974, "c": 7.391, "beta": 111.7}, "sites": [["Ba", "2e", 0.1814, 0.25, 0.3477], ["Fe", "4f", 0.3622, 0.5003, 0.8083], ["Ge", "2e", 0.701, 0.25, 0.9384], ["N", "2e", 0.1647, 0.25, 0.7213], ["N", "2e", 0.6131, 0.25, 0.3465]], "relaxed_in": "r²SCAN", "starting_structure": "a calculated one from the Alexandria database"}, "ground_state": {"method": "r²SCAN", "program": "dft", "energy_above_hull_meV_per_atom": 135, "magnetic_order": "antiferromagnetic"}, "notes_on_the_results": {"notes": ["The plasma frequency is 1.46 eV along b, 0.72 along a and 0.39 normal to the ab plane, with a root mean square of 0.97. On their own k-mesh, these sums have 0.25 states per eV and atom at the Fermi level.", "The resistivity times λ is 45.2 × 10⁻¹⁶ Ω m² along b, 126 at 2° from a and 542 at 2° from the normal to the ab plane, with a harmonic mean of 94.0.", "In this method it has few carriers, whose number rests on a slight overlap of the bands, so these figures are only rough.", "The remaining notes are on the crystal's structure and ground state.", "Without a U, r²SCAN may turn an insulating nitride with moments into a metal: in our tests HSE06 opened a gap of over 0.3 eV in 12 of 40 such metals."]}, "run_times": {"this_property": ["r²SCAN single point with band energies, 8 runs (24 atoms, 210 k-points, spin-polarised): from 56 s (bands at 52 k-points) to 3.1 min (bands at 477 k-points) on 16 vCPUs (AMD EPYC), summing to 17 min.", "BoltzTraP2, band interpolation and Boltzmann transport, 4 runs (24 atoms, 12 bands): from 3 s (52 irreducible k-points) to 7 s (954 irreducible k-points) on 4 vCPUs (AMD EPYC), summing to 16 s.", "Together these used 4.4 vCPU-hours."]}}